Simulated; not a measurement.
{"formula": "HfCo6Ge6", "space_group": "P6/mmm", "property": "surface energy and work function", "of": {"face": "(0 0 0 1)", "termination": "half a plane of Ge, with Ge at 1.23 Å beneath it as cut"}, "method": {"name": "r²SCAN on a slab", "program": "dft", "known_error": "In our r²SCAN tests, work functions were 0.2 eV too low on average and up to 0.7 (37 faces of 16 crystals), and five elements' mean surface energies within 21% of measurement; compounds' are untested."}, "notes": ["The slab has no spin, so any moment that Co would take up at the face is left out.", "The surface stress is rough: in our test on one face of a metal, it went from 0.8 to 1.9 N/m with the mesh and the thickness.", "The cut leaves half of one plane on each side, and a face that ends in a whole plane can have very different values.", "The cut breaks 27.6 Co–Ge (2.40 Å) and 4.6 Ge–Ge (2.46 Å) bonds per nm², for the two new faces together.", "The slab is bare and stoichiometric. A learned potential (PET-OMat) chose its cut and starting positions, from which r²SCAN relaxed it, with its middle held. A reconstruction may have been missed, and no other thickness was tried.", "The values leave out spin–orbit coupling.", "The remaining notes are on the crystal's structure and ground state.", "r²SCAN puts the magnetic metals Cr, Fe and Co too low in energy beside many of their compounds, so one that has been made can seem unstable, most of all where that element is among its competing phases."], "structure": {"cell": {"a": 5.006, "c": 7.682}, "sites": [["Hf", "1a", 0, 0, 0], ["Co", "6i", 0.5, 0, 0.2499], ["Ge", "2c", "1/3", "2/3", 0], ["Ge", "2d", "1/3", "2/3", 0.5], ["Ge", "2e", 0, 0, 0.34]], "relaxed_in": "r²SCAN", "starting_structure": "a calculated one from the Materials Project", "slab": {"atoms": 52, "thickness_A": 15.4, "surface_cell": {"a": 5.01, "b": 8.67, "gamma": 90.0}}}, "values": {"surface_energy_J_per_m2": 1.77, "work_function_eV": 4.93, "tensile_surface_stress_averaged_over_directions_N_per_m": 1.8, "outer_atoms_move_out_from_slab_middle_A": {"Ge": -0.18}}, "ground_state": {"method": "r²SCAN", "program": "dft", "energy_above_hull_meV_per_atom": 74, "magnetic_order": "none"}, "notes_on_the_results": {"notes": ["Another cut of this face gives 1.91 J/m², as the mean of its two sides."]}, "run_times": {"this_property": ["The learned potential PET-OMat, first guess at the structure, which DFT may not use (13 atoms): 8 s on 4 vCPUs (AMD EPYC).", "The learned potential PET-OMat, screening and relaxations of candidate slabs, 4 runs (at most 112 atoms): from 64 s (1 face) to 3.3 min (12 faces) on 16 vCPUs, summing to 7.5 min.", "r²SCAN relaxation in a fixed cell, 6 runs (cell with vacuum): from 19 s (26 atoms, 64 k-points, 5 steps) to 2.8 min (78 atoms, 16 k-points, 5 steps) on 16 vCPUs (AMD EPYC), summing to 8.2 min.", "r²SCAN single point, 10 runs: from 24 s (26 atoms, 121 k-points, cell with vacuum) to 3.3 min (78 atoms, 36 k-points, cell with vacuum) on 16 vCPUs, summing to 13 min.", "r²SCAN single point (13 atoms, 1,089 k-points): 30 s on 4 vCPUs (AMD EPYC).", "Together these used 7.8 vCPU-hours.", "These runs were for 6 cuts of its faces together."]}}